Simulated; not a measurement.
{"material": "amorphous SiO₂/largely crystalline HfO₂ with an oxide layer of 50% B and 50% Ce", "family": "dipole layers between amorphous silica and largely crystalline hafnia", "design": {"dopant": "B", "codopant": "Ce", "share": 50}, "added_cations_1e14_per_cm2": {"B": 3.63, "Ce": 3.63}, "method": "Learned potentials made this structure. NEP89 quenched the two films, and PET-MAD relaxed them, and then, with every mass set to 25 u, melted the middle of the stack at 5000 K, held it at 3200 K for 4.5 ps, cooled it to 1400 K in 9 ps and then to 100 K, and relaxed it. r²SCAN at 500 eV (PAW, Γ point, dipole correction) then relaxed it for up to 12 steps, towards 0.12 eV/Å. Atoms tagged 0 stayed where the potentials put them, and those tagged 2 moved as one body. The undoped stacks' and crystalline oxides' values were calculated beforehand in the DFT code, with the same PAW files. A threshold shift is the vacuum step of a blank, which is the same stack with a layer of HfO₂, less this stack's.", "check_against_measurements": "This method missed its check: for six elements, differences between mean shifts were 0.32 V off, where 0.25 was allowed and predicting no change gives 0.44. That supports a large change's direction, and not its size. The other quantities are unchecked. No measured shift was compared for B. No measured shift was compared for Ce.", "limits": "There is no silicon channel, gate metal or fixed charge, and the layer was put at the interface by hand. The potentials have no explicit long-range electrostatics. PET-MAD's energies favour large dipoles more than r²SCAN's do, so it probably exaggerates differences between layers. The slab's free faces can set its gap. The melt's height is fixed by an assumed volume for each oxide, which the added thickness mostly repeats.", "note": "This is one small glass. Its step scatters from glass to glass by 0.6 to 1.2 V, depending on the layer, so only the mean of many is a prediction. A state's shares are as the DFT code divides it among the atoms, and another division would give other shares.", "zero_of_the_shifts": "The blank only adds HfO₂ to HfO₂, which should shift nothing, yet its vacuum step lies 0.26 ± 0.05 V from that of the stack with no layer, for an unknown cause. So the zero of these shifts is unsure by about that much, and those from the blank were mostly more negative than the measured ones.", "threshold_shift_of_all_cells_V": {"mean": -0.518, "standard_error": 0.064, "cells": 124, "mean_from_the_stack_with_no_layer": -0.257}, "r2SCAN": {"vacuum_step_hafnia_less_silica_eV": -1.427, "slab_gap_eV": 1.419, "highest_filled_state_shares": {"O": 0.95, "Si": 0.0, "Hf": 0.05, "Ce": 0.0, "B": 0.0}, "lowest_empty_state_shares": {"O": 0.04, "Si": 0.0, "Hf": 0.0, "Ce": 0.96, "B": 0.0}, "threshold_shift_V": -0.269, "largest_force_left_eV_per_angstrom": 0.372, "dopants": {"B": {"effective_coordination_number": 2.72, "oxygen_bond_angstrom": 1.344, "share_of_its_oxygens_on_Si": 0.09, "share_of_its_oxygens_on_Hf": 0.82}, "Ce": {"effective_coordination_number": 4.52, "oxygen_bond_angstrom": 2.201, "share_of_its_oxygens_on_Si": 0.65, "share_of_its_oxygens_on_Hf": 0.35}}, "Si_O_Si_bridges": 41, "oxygens_on_one_Si": 15, "O_O_bonds": 0}, "structure_from_the_learned_potentials": {"cell_angstrom": [10.5, 10.5, 29.0], "elements": "O O O O O Si Si O O O O O O O Si O O Si O O O Si Si Si Si O O Si O O O Si O Si O O O O O O O Si O O O Si O Si O O Si Si O O Si O Si O O Si Si O O O Si O Si O O Si O Si O O O O Hf Hf O Hf Hf O O O O O O O O Hf O O Hf Hf O Hf O Hf Hf O O O Hf O Hf Hf O Hf O Hf O O O O Hf O Hf Hf O Hf O Hf O Hf O O O O O O O O O O O O O O O Hf Hf Hf O O O O O Ce Ce O O Ce B B O O B O O Ce O O B O O O", "tags": "0001000011000001111000010111010011111001001001101011111011010011100111102112122122111112222121222111112112221121221212221112111222121122212121121111111111111111111111", "positions_angstrom": [[8.595, 2.858, 5.127], [7.49, 2.323, 7.437], [4.572, 2.184, 7.721], [2.149, 7.915, 12.531], [8.938, 7.068, 8.378], [7.246, 3.088, 6.028], [4.482, 1.883, 6.132], [7.182, 4.684, 6.31], [6.32, 4.631, 10.398], [4.698, 0.13, 9.417], [0.291, 10.341, 7.791], [3.583, 8.041, 5.675], [9.866, 8.601, 6.085], [5.073, 6.066, 6.239], [10.054, 2.414, 5.729], [2.642, 10.244, 17.515], [3.321, 4.891, 9.865], [4.721, 1.736, 9.295], [1.325, 0.526, 14.221], [5.875, 2.416, 5.448], [7.478, 7.368, 6.277], [3.532, 6.531, 6.279], [8.811, 2.454, 8.359], [3.741, 8.099, 12.018], [6.568, 6.095, 6.813], [8.446, 3.509, 9.487], [2.173, 10.314, 10.08], [4.767, 5.116, 12.865], [2.935, 6.519, 7.8], [3.981, 1.259, 14.405], [10.207, 0.818, 5.391], [3.209, 9.513, 6.262], [4.063, 4.899, 14.318], [9.595, 7.461, 12.58], [8.009, 7.622, 12.872], [3.465, 2.347, 10.157], [8.967, 1.135, 9.227], [2.65, 5.409, 5.465], [6.499, 6.269, 8.434], [6.143, 2.134, 9.955], [4.184, 0.282, 5.887], [2.167, 3.931, 6.006], [0.789, 5.836, 9.222], [8.343, 9.506, 7.904], [10.048, 2.59, 7.339], [7.039, 5.976, 9.905], [4.458, 3.774, 12.032], [9.527, 10.202, 8.801], [8.616, 5.722, 10.313], [0.786, 3.398, 5.303], [3.183, 3.712, 11.001], [4.311, 10.27, 13.885], [10.034, 9.652, 10.212], [3.797, 8.295, 10.372], [9.879, 6.534, 9.676], [2.064, 4.099, 7.641], [3.467, 9.587, 9.431], [3.632, 9.824, 12.488], [1.741, 9.798, 5.667], [1.057, 1.976, 14.983], [8.673, 8.107, 7.109], [3.147, 9.31, 7.865], [10.198, 7.396, 11.044], [5.256, 8.097, 12.773], [6.535, 7.201, 12.397], [3.262, 2.797, 5.602], [2.335, 5.307, 8.711], [6.552, 7.223, 10.783], [7.805, 3.009, 11.948], [7.157, 3.252, 10.506], [5.987, 10.173, 16.369], [0.245, 10.005, 6.201], [3.935, 2.721, 23.807], [2.482, 2.402, 19.548], [8.462, 3.826, 14.666], [1.494, 2.72, 23.867], [9.03, 1.268, 19.798], [2.643, 4.469, 23.441], [9.143, 7.969, 21.853], [10.335, 9.328, 18.363], [0.055, 6.219, 22.343], [9.184, 9.724, 23.803], [4.746, 2.754, 16.585], [10.182, 6.09, 13.242], [4.985, 2.743, 20.191], [5.16, 9.674, 20.08], [2.462, 6.308, 19.888], [9.183, 2.724, 23.805], [6.742, 2.721, 23.86], [2.642, 0.969, 23.44], [6.423, 0.972, 22.042], [7.776, 3.07, 19.63], [7.889, 4.471, 23.434], [3.569, 4.288, 19.747], [1.494, 9.718, 23.866], [0.056, 2.721, 22.337], [9.146, 0.978, 21.849], [0.899, 2.781, 18.22], [3.533, 0.626, 19.781], [0.4, 9.131, 16.313], [7.478, 5.89, 19.408], [4.865, 0.92, 18.247], [2.642, 7.968, 23.443], [5.958, 10.199, 13.993], [9.972, 10.146, 14.893], [5.304, 6.222, 22.333], [6.419, 4.472, 22.043], [7.89, 7.97, 23.435], [6.03, 7.696, 18.729], [6.094, 2.643, 18.411], [3.895, 0.972, 21.855], [2.196, 6.61, 15.426], [6.743, 6.222, 23.858], [3.936, 9.724, 23.812], [6.514, 9.643, 18.275], [3.894, 7.975, 21.856], [3.875, 7.928, 19.659], [7.892, 0.972, 23.432], [1.171, 0.97, 22.051], [0.058, 9.719, 22.336], [8.432, 9.093, 18.091], [9.027, 4.638, 19.659], [2.308, 4.382, 18.06], [5.305, 2.721, 22.334], [6.266, 5.692, 12.994], [10.011, 1.616, 15.401], [10.352, 2.814, 20.179], [1.169, 4.472, 22.055], [1.496, 6.219, 23.873], [3.938, 6.222, 23.809], [10.105, 9.956, 20.221], [6.743, 9.722, 23.861], [2.0, 2.194, 16.362], [2.585, 9.447, 19.979], [9.14, 4.477, 21.85], [3.892, 4.475, 21.853], [9.184, 6.22, 23.814], [8.026, 10.046, 15.128], [1.171, 7.966, 22.054], [2.44, 8.403, 16.447], [5.304, 9.722, 22.337], [3.835, 0.916, 16.382], [7.437, 3.096, 16.843], [6.42, 7.972, 22.044], [0.93, 7.596, 18.507], [0.086, 6.048, 20.127], [10.159, 8.865, 13.257], [1.85, 5.833, 13.449], [3.687, 4.617, 16.437], [3.804, 6.267, 12.177], [4.961, 4.486, 18.324], [1.005, 10.122, 11.74], [8.002, 3.429, 15.758], [6.311, 6.545, 19.417], [10.008, 4.137, 18.005], [10.328, 1.503, 12.216], [1.157, 6.642, 19.479], [1.055, 3.417, 14.247], [7.282, 0.851, 18.904], [9.758, 3.342, 12.731], [3.648, 7.537, 17.698], [5.163, 6.191, 20.21], [6.678, 10.137, 15.14], [1.791, 4.047, 11.763], [3.66, 9.408, 15.185], [10.31, 1.001, 18.202]]}, "structure_after_r2SCAN": {"cell_angstrom": [10.5, 10.5, 29.0], "elements": "O O O O O Si Si O O O O O O O Si O O Si O O O Si Si Si Si O O Si O O O Si O Si O O O O O O O Si O O O Si O Si O O Si Si O O Si O Si O O Si Si O O O Si O Si O O Si O Si O O O O Hf Hf O Hf Hf O O O O O O O O Hf O O Hf Hf O Hf O Hf Hf O O O Hf O Hf Hf O Hf O Hf O O O O Hf O Hf Hf O Hf O Hf O Hf O O O O O O O O O O O O O O O Hf Hf Hf O O O O O Ce Ce O O Ce B B O O B O O Ce O O B O O O", "tags": "0001000011000001111000010111010011111001001001101011111011010011100111102112122122111112222121222111112112221121221212221112111222121122212121121111111111111111111111", "positions_angstrom": [[8.595, 2.858, 5.127], [7.49, 2.323, 7.437], [4.572, 2.184, 7.721], [2.208, 7.853, 12.692], [8.938, 7.068, 8.378], [7.246, 3.088, 6.028], [4.482, 1.883, 6.132], [7.182, 4.684, 6.31], [6.316, 4.63, 10.372], [4.669, 0.131, 9.439], [0.291, 10.341, 7.791], [3.583, 8.041, 5.675], [9.866, 8.601, 6.085], [5.073, 6.066, 6.239], [10.054, 2.414, 5.729], [2.219, 10.358, 17.369], [3.317, 4.898, 9.872], [4.7, 1.73, 9.289], [1.105, 0.632, 14.193], [5.875, 2.416, 5.448], [7.478, 7.368, 6.277], [3.532, 6.531, 6.279], [8.811, 2.454, 8.359], [3.752, 8.135, 12.063], [6.568, 6.095, 6.813], [8.455, 3.493, 9.516], [2.142, 10.354, 10.065], [4.796, 5.168, 12.867], [2.935, 6.519, 7.8], [3.844, 1.217, 14.523], [10.207, 0.818, 5.391], [3.209, 9.513, 6.262], [4.072, 5.022, 14.316], [9.65, 7.504, 12.496], [8.061, 7.641, 12.777], [3.481, 2.368, 10.187], [8.953, 1.131, 9.211], [2.65, 5.409, 5.465], [6.499, 6.269, 8.434], [6.132, 2.121, 9.921], [4.184, 0.282, 5.887], [2.167, 3.931, 6.006], [0.781, 5.795, 9.214], [8.343, 9.506, 7.904], [10.048, 2.59, 7.339], [7.041, 5.976, 9.897], [4.507, 3.804, 12.057], [9.527, 10.202, 8.801], [8.625, 5.718, 10.328], [0.786, 3.398, 5.303], [3.235, 3.74, 11.026], [4.241, 10.228, 14.023], [10.007, 9.69, 10.24], [3.721, 8.332, 10.42], [9.883, 6.523, 9.647], [2.064, 4.099, 7.641], [3.426, 9.602, 9.436], [3.602, 9.836, 12.58], [1.741, 9.798, 5.667], [0.668, 2.009, 15.011], [8.673, 8.107, 7.109], [3.147, 9.31, 7.865], [10.247, 7.408, 10.971], [5.293, 8.136, 12.767], [6.565, 7.243, 12.358], [3.262, 2.797, 5.602], [2.335, 5.307, 8.711], [6.547, 7.236, 10.748], [7.728, 2.987, 11.94], [7.123, 3.236, 10.48], [6.215, 10.027, 16.473], [0.245, 10.005, 6.201], [4.053, 2.935, 23.829], [2.577, 2.64, 19.57], [8.349, 3.83, 14.535], [1.611, 2.934, 23.89], [9.108, 1.409, 19.783], [2.76, 4.684, 23.464], [9.26, 8.183, 21.875], [10.838, 9.728, 18.374], [0.172, 6.433, 22.365], [9.301, 9.939, 23.826], [4.301, 3.106, 16.54], [10.217, 6.115, 13.156], [5.073, 2.874, 20.214], [5.278, 9.896, 20.11], [2.61, 6.522, 19.967], [9.3, 2.938, 23.828], [6.859, 2.936, 23.883], [2.759, 1.183, 23.463], [6.54, 1.186, 22.064], [7.87, 3.282, 19.47], [8.006, 4.685, 23.457], [3.676, 4.495, 19.772], [1.611, 9.932, 23.888], [0.174, 2.935, 22.359], [9.263, 1.192, 21.872], [0.953, 3.11, 18.275], [3.724, 0.909, 19.846], [0.352, 8.965, 16.282], [7.595, 6.099, 19.505], [4.737, 1.174, 18.103], [2.76, 8.182, 23.465], [5.872, 10.214, 14.126], [9.909, 9.993, 14.917], [5.422, 6.436, 22.355], [6.536, 4.686, 22.066], [8.007, 8.185, 23.457], [6.173, 7.861, 18.74], [6.171, 2.79, 18.434], [4.012, 1.186, 21.878], [2.23, 6.544, 15.56], [6.86, 6.436, 23.881], [4.053, 9.938, 23.835], [6.882, 9.718, 18.286], [4.011, 8.19, 21.878], [4.015, 8.169, 19.657], [8.009, 1.186, 23.455], [1.288, 1.185, 22.074], [0.175, 9.933, 22.359], [8.789, 9.52, 18.154], [9.13, 4.852, 19.702], [2.424, 4.661, 18.106], [5.422, 2.935, 22.356], [6.304, 5.736, 12.976], [9.725, 1.45, 15.501], [10.391, 3.038, 20.194], [1.286, 4.686, 22.078], [1.613, 6.433, 23.896], [4.056, 6.436, 23.832], [10.34, 10.212, 20.232], [6.861, 9.936, 23.883], [1.644, 2.356, 16.342], [2.723, 9.725, 19.821], [9.258, 4.692, 21.873], [4.009, 4.69, 21.875], [9.301, 6.435, 23.837], [8.0, 9.704, 14.976], [1.288, 8.18, 22.076], [2.386, 8.365, 16.47], [5.422, 9.936, 22.36], [3.452, 1.277, 16.438], [7.191, 3.116, 16.646], [6.538, 8.187, 22.066], [1.13, 7.81, 18.557], [0.223, 6.254, 20.146], [10.216, 8.893, 13.176], [1.904, 5.849, 13.439], [3.85, 5.114, 16.53], [3.853, 6.294, 12.125], [5.114, 4.652, 18.382], [0.937, 10.377, 11.725], [7.827, 3.421, 15.587], [6.424, 6.733, 19.471], [10.076, 4.444, 18.014], [10.362, 1.729, 11.972], [1.313, 6.848, 19.529], [0.641, 3.403, 14.199], [7.244, 1.035, 19.029], [9.666, 3.551, 12.54], [3.739, 7.632, 17.711], [5.269, 6.405, 20.238], [6.697, 9.982, 15.179], [1.88, 4.081, 11.858], [3.597, 9.281, 15.208], [10.401, 1.333, 18.237]]}, "run_times": ["melt and quench of 2 cells with the learned potential PET-MAD, 64 runs (166 atoms): 3,548 to 6,232 s each on 4 vCPUs (AMD EPYC, Intel Xeon).", "r²SCAN relaxation, 127 runs (166 atoms): 503 to 9,206 s each on 16 vCPUs (AMD EPYC, Intel Xeon).", "HSE06 single point, 4 runs (166 atoms): 653 to 1,732 s each on 16 vCPUs (AMD EPYC, Intel Xeon)."]}